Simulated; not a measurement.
{"formula": "AuV2O6", "space_group": "P-1", "property": "magnetic ordering temperature, exchange couplings and magnons", "method": {"name": "r²SCAN+U (U = 1 eV on V) fit to collinear orders' energies, with a classical Monte Carlo", "program": "The DFT code and UppASD 6.0.2", "known_error": "On oxides and fluorides with a U it was mostly too low, and came within a quarter of the measured ordering temperature for 7 of 9 in our first test but only 1 of 11 in a second, where it gave 0.1 to 2 times the measured one, and it was far too high for a ferromagnetic iodide."}, "notes": ["These values belong to the calculated collinear order, which may well not be the real one, and another order would have others.", "The couplings are from the energies of collinear orders, with the relaxed crystal held. 18 runs were made, in cells of up to 36 atoms. The k-meshes have 40 to 96 points.", "The Curie–Weiss temperature is much rougher than an ordering temperature, and can have the wrong sign where couplings compete.", "A coupling's neighbours are the number of such pairs that an atom of its first site has, on average.", "With the same couplings, quantum spins S would have mean-field and Curie–Weiss temperatures (S + 1)/S times as large as these classical ones.", "With a U the couplings and magnons may still be too strong. Classical spins order too low, which can hide that in the temperature.", "The values leave out spin–orbit coupling.", "The remaining notes are on the crystal's structure and ground state.", "r²SCAN+U can choose the wrong magnetic order, or give one to a crystal that really has none."], "caution": "Some of these results are doubtful; see the notes after them.", "structure": {"cell": {"a": 3.641, "b": 5.15, "c": 6.761, "alpha": 79.6, "beta": 87.22, "gamma": 79.11}, "sites": [["Au", "1a", 0, 0, 0], ["V", "2i", 0.2207, 0.5481, 0.6759], ["O", "2i", 0.1342, 0.8537, 0.7367], ["O", "2i", 0.2632, 0.3219, 0.8875], ["O", "2i", 0.2635, 0.4851, 0.3954]], "relaxed_in": "r²SCAN+U (U = 1 eV on V)", "starting_structure": "a guess, made by putting other elements into another crystal's structure, and relaxing or resizing it with learned potentials"}, "values": {"neel_temperature_K": null, "mean_field_temperature_K": null, "curie_weiss_temperature_K": -94, "model_keeps_the_order": null, "magnon_bandwidth_meV": null, "mean_spins_with_what_they_induce_μB": {"Au": 1.0}, "chief_couplings": [{"pair": "Au–Au", "distance_Å": 5.15, "neighbours": 2, "spins": "opposed", "J_meV": -11.1}, {"pair": "Au–Au", "distance_Å": 5.72, "neighbours": 2, "spins": "opposed", "J_meV": -0.5}, {"pair": "Au–Au", "distance_Å": 7.28, "neighbours": 2, "spins": "parallel", "J_meV": -0.5}]}, "ground_state": {"method": "r²SCAN+U", "program": "dft", "energy_above_hull_meV_per_atom": 51, "magnetic_order": "antiferromagnetic"}, "notes_on_the_results": {"notes": ["They are fitted to E = −Σ J e·e over pairs of unit vectors, so a positive J favours parallel spins. There are 6 couplings, out to 7.3 Å, which take in those of longer bonds. Of the couplings, 3 are too small to tell from none, and taken as none. The fit misses the energies by 0.37 meV per spin, where those energies span 24 meV per spin. So large a misfit could hide weak couplings that matter, so the results are rough.", "All of one atom's couplings add up to: Au +22.3 meV. In such a sum each counts as positive where it favours this order. In the model, parallel spins lie 23 meV per spin above this order, with the structure held.", "Cooled in UppASD, the model ends in a spiral or canted state, 0.58 meV per spin below this order. That gain is 5.0% of the cooled state's energy. In that state the Au–Au pairs at 5.72 Å that are opposed in this order have a mean cosine of −0.29, and the Au–Au pairs at 7.28 Å that are parallel in this order have a mean cosine of −0.88. The gain is under twice what the fit misses its own energies by, so it doesn't show which state is really lower.", "In a classical Monte Carlo (UppASD) the cooled state orders at 17 K, against 91 K in mean field. Since that state isn't the collinear order that was calculated, neither of its temperatures is given as a value. In one direction its order has next to no stiffness, since its layers or chains are hardly coupled or since couplings cancel, and a lone layer or chain of such spins never quite orders. So the Monte Carlo's figure is only an estimate: the temperature at which the order spreads across the finite sample that was simulated, or across one of its layers. Whether and where the real crystal orders would depend on its anisotropy and on quantum fluctuations, which are left out.", "The remaining notes are on the crystal's structure and ground state.", "The crystal has moments on Au, which has no U, and in our tests on such compounds the gap in r²SCAN+U was typically a third of HSE06's."]}, "run_times": {"this_property": ["r²SCAN+U single point, 18 runs (spin-polarised): from 9 s (18 atoms, 80 k-points) to 32 s (36 atoms, 40 k-points) on 16 vCPUs (AMD EPYC), summing to 5.1 min.", "UppASD, classical Heisenberg Monte Carlo temperature scan with the model's ground state (2 spins and 6 couplings per cell, supercells of some thousands of spins): 4.3 min on 16 vCPUs (AMD EPYC).", "Together these used 2.5 vCPU-hours."]}}